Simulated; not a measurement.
{"formula": "BaCaGa4", "space_group": "Immm", "property": "orbital make-up of the electronic states", "method": {"name": "r²SCAN, with Löwdin's projections of the states", "program": "our DFT code", "known_error": "In our tests on 61 crystals, our DFT code and VASP agreed within 0.05 eV on a centre and 1 point on a share nine times in ten, but another choice of orbitals often changes a share by 10 to 60% of itself, and typically moves a centre by 0.1 eV, or by 0.3 for an early metal's d and 0.7 for a metal's p."}, "notes": ["Our DFT code projects the states on free atoms' orbitals, made orthogonal by Löwdin's method, and our own script averages over energy, so counts and shares are approximate.", "A shell's centre is the mean energy of the middle 80% of its filled states, over all its element's atoms, and its marks are the means around their 10% and 90% points. Its count includes its share of the bonds, so a formally empty shell has one too.", "Energies are from the Fermi level, and states are counted down to −17 eV. A shell may have gaps between its marks, so its centre is a mean and needn't be a level. Weight in a distant band can pull a mark far out, and the centre too.", "Densities of states are of both spins, and are converged to about 5%, except beside narrow peaks and in dips. Those at the Fermi level are averaged over about 0.1 eV, so beside a steep edge they take in its tail.", "The rest of the states lies in shells that aren't named, such as most elements' outer s, or in no orbital, as between the atoms. Most metals' empty p shells aren't projected on, so their neighbours' counts and shares take in part of that weight.", "The empty d shells of Ba and Ca are projected on for the shares, and not for the counts.", "The d shells of Ba and Ca are wide enough to take in part of the neighbours' states, so their weight at the Fermi level can be too high.", "These states are calculated without spin–orbit coupling, which would split Ba 5p."], "values": {"filled_shells": {"Ba 5p": {"electrons_per_atom": 5.9, "centre_eV": -13.36, "lower_mark_eV": -13.5, "upper_mark_eV": -12.4}, "Ga 4s": {"electrons_per_atom": 1.1, "centre_eV": -6.37, "lower_mark_eV": -8.5, "upper_mark_eV": -2.8}, "Ga 4p": {"electrons_per_atom": 2.6, "centre_eV": -2.17, "lower_mark_eV": -6.9, "upper_mark_eV": -0.3}}, "states_at_the_fermi_level_per_eV_per_atom": 0.42, "mean_states_per_eV_per_atom_in_ranges_from_the_fermi_level": {"−1.5 to 0 eV": 0.64, "−0.3 to 0 eV": 0.57, "0 to 0.3 eV": 0.4, "0 to 1.5 eV": 0.36}, "shares_at_the_fermi_level_percent": {"Ga 4p": 63, "Ba 5d": 19, "Ca 3d": 13, "Ga 4s": 2, "the rest": 4}, "states_at_the_fermi_level_per_eV_per_atom_of_its_element": {"Ba 5d": 0.47, "Ca 3d": 0.33, "Ga 4s": 0.01, "Ga 4p": 0.4}}, "structure": {"cell": {"a": 4.314, "b": 7.507, "c": 9.692}, "sites": [["Ba", "2a", 0, 0, 0], ["Ca", "2c", 0.5, 0.5, 0], ["Ga", "8l", 0, 0.3342, 0.247]], "relaxed_in": "r²SCAN", "starting_structure": "a calculated one from the Alexandria database"}, "ground_state": {"method": "r²SCAN", "program": "our DFT code", "energy_above_hull_meV_per_atom": 47, "magnetic_order": "none"}, "notes_on_the_results": {"notes": ["Within 1.5 eV of the Fermi level the density of states, per eV and atom and averaged over about 0.1 eV, is highest (0.79) at −0.60 eV. It stays above half of that from −2.12 to +0.08 eV, which reaches beyond those 1.5 eV. Within 1.5 eV of the Fermi level it is lowest (0.29) at +0.50 eV."]}, "run_times": {"this_property": ["Our DFT code, r²SCAN single point with density of states, 2 runs (6 atoms, 10×10×10 k-mesh, 18×18×18 k-mesh for the density of states): 37 to 43 s each on 16 vCPUs.", "Of these, the runs added for the analysis of the shells (methods run: r²SCAN) used 11 vCPU-minutes.", "Of these, the runs added for the analysis of the Fermi level (methods run: r²SCAN) used 9.9 vCPU-minutes.", "A calculation may also rest on runs that weren't added for it."]}}